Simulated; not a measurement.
{"material": "amorphous Sn₆₄Ga₂₇Mg₉ oxide", "nominal_atomic_percent": {"Ga": 9.73, "Mg": 3.24, "O": 63.96, "Sn": 23.06}, "how_its_cells_were_made": "The learned potential PET-MAD-S 1.6 cooled 6 melts of about 101 atoms (starting temperature 3400 to 4000 K) at 75 to 89 K/ps, with its pressure corrected to DFT's, to 45% of their starting temperature, and then to 300 K in a few ps. VASP, in r²SCAN+rVV10 without spin, then relaxed each glass's atoms and volume at 0 K. Springs kept the hot anions from pairing. So fast a quench leaves more disorder than a real glass has, and the composition may really crystallise or unmix.", "cell": "Number 4 of 6. One cell's values scatter about the glass's.", "atoms_in_the_cell": {"Ga": 10, "Mg": 4, "O": 65, "Sn": 23}, "structure": {"method": "A learned potential's quench, last relaxed in r²SCAN+rVV10 by our DFT code.", "cubic_cell_side_angstrom": 10.711, "positions_angstrom": {"Ga": [[1.09, 2.13, 10.01], [8.81, 1.66, 5.87], [5.45, 0.69, 1.87], [10.18, 6.37, 6.75], [4.56, 5.78, 8.24], [10.65, 4.15, 4.99], [6.23, 2.89, 8.09], [3.75, 6.56, 5.83], [3.98, 3.91, 10.62], [8.37, 6.26, 3.34]], "Mg": [[10.27, 9.34, 5.45], [5.04, 8.21, 3.42], [4.03, 2.73, 5.63], [9.03, 4.39, 9.0]], "O": [[5.12, 4.07, 9.08], [10.53, 2.52, 5.8], [9.24, 1.9, 2.15], [10.08, 6.86, 3.38], [10.37, 6.01, 8.78], [5.47, 4.68, 1.09], [9.56, 0.71, 7.31], [2.49, 2.43, 6.84], [10.25, 0.98, 10.22], [0.33, 7.94, 6.51], [7.1, 6.37, 4.74], [3.05, 2.31, 10.0], [0.51, 3.12, 8.52], [5.81, 9.11, 5.11], [8.22, 3.01, 4.77], [7.81, 5.69, 9.98], [6.29, 9.64, 2.44], [2.47, 10.04, 10.58], [6.1, 4.16, 3.76], [1.5, 0.52, 8.79], [0.7, 9.29, 3.76], [6.58, 9.3, 7.72], [6.72, 2.09, 1.15], [7.19, 0.56, 6.19], [4.94, 10.4, 0.26], [5.12, 1.21, 8.14], [3.0, 4.38, 1.49], [1.53, 1.08, 3.53], [3.09, 8.45, 5.48], [2.47, 4.94, 9.48], [0.92, 5.15, 6.27], [8.87, 9.71, 2.62], [6.47, 1.16, 3.55], [9.29, 3.47, 10.66], [7.58, 1.8, 8.96], [1.26, 8.23, 9.17], [4.18, 6.47, 4.04], [4.63, 6.7, 9.79], [8.53, 4.54, 2.53], [9.27, 5.3, 5.44], [3.97, 0.63, 5.27], [5.8, 3.13, 6.29], [9.38, 0.39, 4.59], [3.58, 9.49, 2.85], [5.5, 6.57, 6.78], [4.02, 1.8, 1.95], [0.98, 2.61, 1.09], [9.74, 8.16, 0.37], [4.85, 7.44, 1.56], [1.29, 10.37, 6.15], [0.15, 5.74, 0.87], [8.42, 6.96, 7.42], [7.8, 4.01, 7.54], [3.35, 3.63, 4.04], [3.69, 9.77, 7.89], [0.61, 3.85, 3.32], [1.95, 7.56, 1.05], [9.47, 9.22, 8.75], [0.47, 9.96, 1.36], [3.75, 4.75, 6.7], [2.91, 6.83, 7.54], [7.04, 8.13, 10.2], [7.9, 10.52, 10.55], [7.44, 7.1, 1.95], [8.41, 8.77, 5.23]], "Sn": [[5.21, 10.51, 6.63], [10.26, 4.02, 1.62], [2.37, 2.69, 2.58], [2.04, 4.22, 7.61], [0.8, 1.4, 7.12], [7.17, 4.51, 5.69], [8.77, 7.35, 9.38], [2.53, 10.14, 4.42], [8.0, 10.6, 8.36], [8.43, 1.7, 0.14], [4.45, 4.89, 2.88], [3.72, 0.46, 9.45], [3.62, 8.85, 0.94], [0.35, 9.84, 10.04], [7.46, 10.22, 4.19], [7.01, 7.8, 6.27], [6.19, 6.4, 0.3], [1.28, 6.42, 10.12], [0.24, 8.02, 2.11], [7.38, 2.86, 2.93], [7.74, 8.99, 1.15], [10.44, 0.37, 2.85], [2.08, 8.62, 7.27]]}}, "density": {"method": "The volume that VASP's r²SCAN+rVV10 gave after the learned potential's quench.", "known_error": "It was 4% from the measured density (root mean square) in 45 oxide glasses and dense films.", "g_per_cm3": 6.17}, "thermal_conductivity": {"method": "Calculated by the harmonic theory of Allen and Feldman, in r²SCAN+rVV10 without spin, by our plane-wave PAW DFT code. That relaxed the cell's atoms again at its volume, to 0.003 eV/Å, and found its force constants by perturbation theory, at 500 eV and Γ. They were interpolated to 4×4×4 wavevectors, with the long-ranged forces of the Born charges. A mode's diffusivity sums its couplings to the others by the heat flux, and we gave that sum's delta function a Gaussian's standard deviation of 1.1 meV, which is four spacings of the lower half of the modes. The modes have Bose–Einstein statistics, and the structure is frozen at every temperature. Anharmonicity, the long free paths of sound waves, any electrons' heat and a film's interfaces are left out.", "known_error": "It usually reads low, and it failed its check on films. For about 55 bulk oxide glasses at room temperature, it gave a median 0.8 of the measured value, and 0.65 to 1.1 for eight in ten. About a quarter of those were measured as diffusivities, which we multiplied by our own heat capacities. For 19 oxide and nitride films the median was 0.8 too, but that range was 0.5 to 1.6, and it predicted the changes between one laboratory's films no better than assuming none. In–Zn and In–Ga–Zn oxides read 0.45 to 0.75, and no oxide of Hf or Zr could be checked. Other temperatures are nearly unchecked, and the cold values can be much lower still, as Si₃N₄'s was at 100 K.", "at_300_k_w_per_m_k": 0.882, "along_x_y_and_z_at_300_k_w_per_m_k": [0.864, 0.848, 0.933], "by_temperature_w_per_m_k": {"100 K": 0.46, "150 K": 0.628, "200 K": 0.744, "250 K": 0.825, "300 K": 0.882, "400 K": 0.951, "500 K": 0.99, "600 K": 1.01}}, "dielectric_response": {"method": "Perturbation theory in r²SCAN+rVV10 by our DFT code, on a shifted 2×2×2 mesh, with the ions' part from the harmonic modes at Γ. One soft mode can dominate that part in a cell.", "known_error": "These weren't themselves checked against measurements. In 356 oxide cells both constants were a median 2% above those of a method in VASP, whose static constant erred by about 25% against measured oxides. That one was 1.6 to 1.8 times too high for five of nine films with much La or Zr, and only 0.4 to 0.6 of the four highest measured constants, those of Nb₂O₅, SrTa₂O₆, LaLuO₃ and a bismuth borate.", "electronic_dielectric_constant": 4.08, "static_dielectric_constant": 15.5, "mean_born_charges_e": {"Ga": 3.14, "Mg": 2.2, "O": -2.05, "Sn": 4.06}}, "run_times": ["r²SCAN+rVV10 relaxation, perturbation theory with a field and Allen–Feldman sums in our DFT code (102 atoms): 719 s on 16 vCPUs (AMD EPYC)."]}